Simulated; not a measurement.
{"formula": "KFeIrO6", "space_group": "C2", "property": "Mössbauer parameters", "of": {"nucleus": "193Ir"}, "method": {"name": "r²SCAN", "program": "dft", "known_error": "These runs use the DFT code's usual PAW data, as the ground state did."}, "notes": ["The hyperfine field rests on the calculated magnetic order, leaves out its orbital and dipolar parts, which can be as large, and isn't given as a value. It has hardly been tested at this nucleus, and may be several times off.", "Spin–orbit coupling is left out, which can move the gradients at and beside Ir. In our tests it moved some heavy elements' by next to nothing, and Bi's in Bi₂Se₃ by over half.", "The gradients are those of the magnetic state, whose order, uneven filling of the orbitals or slight distortion can give a site a gradient or an asymmetry that the structure's symmetry forbids.", "The gradient at Ir depends on how its open d shell is filled, which spin–orbit coupling, left out here, can change. In our tests on four salts of Fe with nearly degenerate d orbitals, the splittings were mostly 1.6 to 3 times too large.", "Where the asymmetry is near 1, the signs and Vzz's axis say little.", "The remaining notes are on the crystal's structure and ground state.", "The magnetic orders were compared without spin–orbit coupling, which is strong on Ir, and can change which is lowest.", "r²SCAN+U can choose the wrong magnetic order, or give one to a crystal that really has none."], "caution": "The crystal's structure or ground state is in some doubt; see the notes after the results.", "structure": {"cell": {"a": 5.319, "b": 8.621, "c": 5.859, "beta": 92.79}, "sites": [["K", "2a", 0, 0, 0], ["Fe", "2b", 0, 0.6808, 0.5], ["Ir", "2b", 0, 0.3378, 0.5], ["O", "4c", 0.1061, 0.5177, 0.6805], ["O", "4c", 0.184, 0.2187, 0.6977], ["O", "4c", 0.1958, 0.8222, 0.6684]], "relaxed_in": "r²SCAN+U (U = 2.5 eV on Fe)", "starting_structure": "a calculated one from the Alexandria database"}, "values": {"sites": {"Ir": {"isomer_shift_mm_per_s": 1.6, "quadrupole_splitting_mm_per_s": -3.65, "Vzz_1e21_V_per_m2": -20.8, "asymmetry": 0.93, "Vzz_axis": "at 60° to its shortest bond (to O)", "contact_hyperfine_field_T": null}}}, "ground_state": {"method": "r²SCAN+U", "program": "dft", "energy_above_hull_meV_per_atom": 107, "magnetic_order": "antiferromagnetic", "kind_of_order_is_decided_in_this_method": false}, "notes_on_the_results": {"notes": ["The parameters are for atoms at rest. Velocities are for the γ ray of 73 keV. They are calculated without the U, on the structure and in the magnetic order that r²SCAN+U gave. The splitting has the sign of eQVzz, for the ground level's tabulated quadrupole moment Q of +751 mb (Stone, IAEA, INDC(NDS)-0833, 2021).", "At Ir the calculation gives a contact hyperfine field of size 61.4 T.", "By Löwdin's projections in the DFT code, Ir's d orbitals hold 6.46 electrons, and dxy + dx²−y² − (dxz + dyz)/2 − dz² is −0.21, with z along the axis of Vzz. These counts move charge from anions to cations, so they compare only between sites with like neighbours, and to about 0.03 electron. A positive imbalance makes Vzz more positive, but uneven p orbitals, which aren't counted, often outweigh it.", "The isomer shift is against Ir metal, from the density at the nucleus by a straight line that is fitted to the measured shifts of 7 sites. So few sites make the known error itself unsure, and five of them are complex ions, which we calculated in salts of our own choice.", "The remaining notes are on the crystal's structure and ground state.", "The crystal's relaxation began in space group P312 with 9 atoms in the primitive cell, and didn't keep that symmetry.", "The magnetic order is undecided, since the lowest states are too close to rank with confidence.", "The electrons with a U may settle in several states, and this is the lowest that a search found in this cell.", "The crystal has moments on Ir, which has no U, and in our tests on such compounds the gap in r²SCAN+U was typically a third of HSE06's.", "We don't give the band gap with spin–orbit coupling, which is in doubt."]}, "run_times": {"this_property": ["r²SCAN single point with electric field gradients (18 atoms, 144 k-points, spin-polarised): 3.5 min on 4 vCPUs (Intel Xeon).", "r²SCAN single point (18 atoms, 45 k-points, spin-polarised): 1.7 min on 4 vCPUs (Intel Xeon).", "r²SCAN single point, 2 runs (18 atoms, 144 k-points, spin-polarised): 74 to 83 s each on 16 vCPUs (Intel Xeon).", "Together these used 62 vCPU-minutes."]}}